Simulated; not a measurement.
{"formula": "W7MoSe16", "space_group": "P-6m2", "property": "point defect", "of": {"defect": "Nb on W's site", "site": ["W", "3k", 0.8327, 0.1673, 0.5]}, "method": {"name": "r²SCAN+rVV10 supercell at one k-point, searched from several starting structures in PBEsol, corrected for its size, and set against HSE06's band edges", "program": "VASP 6.6.1, with our DFT code for the band edges and the permittivity, and pydefect 0.10.1 for the correction", "known_error": "Twenty-four acceptors' levels were 0.26 eV from measured ones on average, and mostly too deep; formation energies were 0.5 eV off for Schottky and Frenkel pairs, nearly all in halides, and a like calculation of neutral oxygen vacancies was 0.8 eV off."}, "notes": ["Where Nb has a partly filled d or f shell, its levels are less sure, since r²SCAN misplaces such a shell.", "Only the nearest neighbours are listed, so longer bonds may be left out."], "caution": "The crystal's structure or ground state is in some doubt; see the notes after the results.", "structure": {"cell": {"a": 6.602, "c": 13.143}, "sites": [["W", "1a", 0, 0, 0], ["W", "3j", 0.5, 0.5, 0], ["W", "3k", 0.8327, 0.1673, 0.5], ["Mo", "1d", "1/3", "2/3", 0.5], ["Se", "2g", 0, 0, 0.3737], ["Se", "2h", "1/3", "2/3", 0.1267], ["Se", "6n", 0.5001, 0.4999, 0.3734], ["Se", "6n", 0.8333, 0.1667, 0.1267]], "relaxed_in": "r²SCAN+rVV10", "starting_structure": "an ordered model of a disordered alloy, made by putting other elements into a structure from the Materials Project or the Crystallography Open Database and relaxing it with the learned potential PET-OMat"}, "values": {"host_band_gap_eV": 1.48, "stable_charges": [0, -1], "transition_levels": [{"charges": "0/-1", "above_valence_band_eV": 0.09, "below_conduction_band_eV": 1.39, "kind": "shallow acceptor"}], "formation_energy_with_fermi_level_at_valence_band_top_eV": {"0": 0.32, "-1": 0.41}, "formation_energy_with_fermi_level_in_mid_gap_eV": -0.33, "growth_for_these_energies": {"favours_the_defect": "most", "chemical_potentials_from_elements_at_0_K_eV": {"Nb": -2.67, "W": -1.49}, "in_equilibrium_with": ["solid W₂MoSe₆ from our own calculations", "solid NbSe₂ from the Materials Project"]}}, "ground_state": {"method": "r²SCAN+rVV10", "program": "our DFT code", "energy_above_hull_meV_per_atom": 0, "magnetic_order": "none"}, "notes_on_the_results": {"notes": ["Charges from +1 to −1 were calculated, in a supercell of 72 atoms whose images lie 11.4 Å apart. There, at one mean-value k-point, away from Γ, VASP relaxed ten defect structures with PBEsol, and then, with r²SCAN+rVV10, the best at each charge that the defect held. A relaxation stops, often at its first step in the second functional, once it is predicted to gain under 4 meV more in the first or 8 meV in the second, and that gain is counted. One that runs out of steps may have up to 50 meV left. The size correction (after Kumagai and Oba) uses a static permittivity of 6.4 to 14.8 by axis. Of three sites it is on the one that is lowest at a charge of +1, by 0.01 and 0.01 eV in PBEsol. Its other charges were started only there, and on another site its levels may differ.", "Aligned by the mean electrostatic potential, HSE06's valence-band top lies 0.19 eV below r²SCAN+rVV10's, and its conduction-band bottom 0.20 eV above r²SCAN+rVV10's, whose gap is 1.09 eV with the supercell's settings. These values leave out spin–orbit coupling, which narrows the ground state's gap by 0.07 eV. Unless it is said below, a deep level stays put while those edges move, so its depth changes by that edge's shift.", "The level (0/−1) is shallow: no deeper state of its hole was found by a search that began in PBEsol, and a hydrogen-like model with a calculated band mass of 0.86 free-electron masses binds it by roughly 0.093 eV.", "At a charge of −1, it has 6 Se at 2.57 Å, where W had 6 Se at 2.53 Å.", "With the Fermi level less than 1.07 eV below the conduction-band bottom its energy is below zero, so it would form until it had pushed the Fermi level back.", "The remaining notes are on the crystal's structure and ground state.", "At its size, the gap in r²SCAN+rVV10 is typically 20 to 40% too narrow, by our tests, and can be under half the real one."]}, "run_times": {"this_property": ["Our DFT code, r²SCAN single point, 2 runs (24 atoms): 18 s (32 k-points) and 41 s (108 k-points) on 4 vCPUs (AMD EPYC 9R45).", "Our DFT code, r²SCAN single point with band energies (24 atoms, 32 k-points, bands at 40 k-points): 27 s on 16 vCPUs (AMD EPYC).", "Our DFT code, r²SCAN single point with band energies, 3 runs (24 atoms): from 33 s (32 k-points, bands at 8 k-points) to 36 s (75 k-points, bands at 4 k-points) on 4 vCPUs (AMD EPYC), summing to 1.7 min.", "Our DFT code, HSE06 single point with band energies (24 atoms, 32 k-points, bands at 2 k-points): 2.4 min on 32 vCPUs (AMD EPYC).", "Our DFT code, r²SCAN DFPT Γ-point phonons, permittivity and Born charges with their ground state (24 atoms, 75 k-points, further k-points of its own for the field's response): 4.9 min on 16 vCPUs (AMD EPYC).", "pydefect, finite-size charge corrections, 9 runs: 2 to 4 s each on 4 vCPUs (AMD EPYC), summing to 28 s.", "Its runs, timed or not, include those on the perfect crystal, and any on an element, but not those behind its hull of competing phases."]}}